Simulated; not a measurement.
{"formula": "TaFeIrGa", "space_group": "F-43m", "property": "Bader charges", "method": {"name": "r²SCAN, with Bader's analysis of the density", "program": "our DFT code", "known_error": "In our tests on over 100 crystals, our DFT code's and VASP's mean charges of an element differed by 0.01 e in the median, and by about 0.3 e at most, in perchlorates, where our DFT code's match a calculation with all the electrons."}, "notes": ["A Bader charge is not an oxidation state: in a salt it's usually smaller, and in an alloy it also counts how the atoms share the space.", "Our own script averages the atoms' charges, and gives any maximum of the density on a bond between two like atoms of a non-metal or metalloid to those atoms.", "Electrons between the atoms, as in an electride, count as an atom's unless the density has a maximum there.", "The values leave out spin–orbit coupling.", "The remaining notes are on the crystal's structure and ground state.", "r²SCAN puts the magnetic metals Cr, Fe and Co too low in energy beside many of their compounds, so one that has been made can seem unstable, most of all where that element is among its competing phases.", "r²SCAN can give a metal moments that are too large, or that the real one lacks, and can choose the wrong order."], "caution": "The crystal's structure or ground state is in some doubt; see the notes after the results.", "structure": {"cell": {"a": 6.121}, "sites": [["Ta", "4a", 0, 0, 0], ["Fe", "4c", 0.25, 0.25, 0.25], ["Ir", "4d", 0.75, 0.75, 0.75], ["Ga", "4b", 0.5, 0.5, 0.5]], "relaxed_in": "r²SCAN", "starting_structure": "a calculated one from the Open Quantum Materials Database"}, "values": {"mean_charges_e": {"Ta": 1.35, "Fe": -0.06, "Ir": -1.64, "Ga": 0.35}, "mean_basin_volumes_Å3": {"Ta": 12.9, "Fe": 12.1, "Ir": 20.3, "Ga": 12.0}}, "ground_state": {"method": "r²SCAN", "program": "our DFT code", "energy_above_hull_meV_per_atom": 20, "magnetic_order": "antiferromagnetic"}, "notes_on_the_results": {"notes": ["The remaining notes are on the crystal's structure and ground state.", "In its magnetic order, a distortion strains the crystal by up to 0.9%, which is averaged out in the structure that is given."]}, "run_times": {"this_property": ["Our DFT code, r²SCAN single point with Bader charges (8 atoms, 768 k-points, spin-polarised): 90 s on 4 vCPUs (AMD EPYC)."]}}